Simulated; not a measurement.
{"formula": "Sr3CuRhO6", "space_group": "C2/c", "property": "band gap", "method": {"name": "HSE06, without phonons or spin–orbit coupling", "program": "dft", "known_error": "In our tests on 44 magnetic insulators of 3d metals, HSE06 missed the measured gap, mostly an edge of absorption, by 0.7 eV on average, and was usually too wide."}, "notes": ["The least direct gap is taken within one spin.", "An atomic sphere holds only a third to three quarters of a 4d or 5d ion's spin.", "Coordinates of k are in the reciprocal axes of the conventional cell.", "The remaining notes are on the crystal's structure and ground state.", "r²SCAN can choose the wrong magnetic order, or give one to a crystal that really has none."], "caution": "Some of these results are doubtful; see the notes after them.", "values": {"band_gap_eV": 1.52, "gap_type": "indirect", "valence_top_at": "zone-boundary point k = (0, 1, 0)", "conduction_bottom_at": "Γ", "least_direct_gap_eV": 1.65, "least_direct_gap_at": "Γ", "sizes_of_the_largest_moments_within_atomic_spheres_μB": {"Cu": 0.7, "Rh": 0.57}}, "structure": {"cell": {"a": 9.214, "b": 9.7, "c": 6.709, "beta": 91.97}, "sites": [["Sr", "4e", 0, 0.1044, 0.25], ["Sr", "8f", 0.1869, 0.4249, 0.3759], ["Cu", "4e", 0, 0.6907, 0.25], ["Rh", "4c", 0.25, 0.25, 0], ["O", "8f", 0.0574, 0.3403, 0.0355], ["O", "8f", 0.1447, 0.0766, 0.9295], ["O", "8f", 0.211, 0.3167, 0.7139]], "relaxed_in": "r²SCAN", "starting_structure": "a calculated one from the Materials Project"}, "ground_state": {"method": "r²SCAN", "program": "dft", "energy_above_hull_meV_per_atom": 0, "band_gap_eV": 0.2, "magnetic_order": "ferrimagnetic"}, "notes_on_the_results": {"notes": ["Both edges belong to the spin of the positive moments.", "HSE06 can hold up moments and open a false gap in a compound of a 4d or 5d metal that is really a metal, as many ruthenates and molybdates are.", "The remaining notes are on the crystal's structure and ground state.", "The ground state leaves out spin–orbit coupling, which is strong on Rh, and can change or remove the moments, and with them the order and any gap."]}, "run_times": {"this_property": ["HSE06 single point with band energies, 2 runs (22 atoms, 3×3×3 k-mesh, bands at 5 k-points, spin-polarised): 74 to 82 s each on 16 vCPUs (AMD EPYC)."]}}